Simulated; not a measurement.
{"material": "amorphous Hf₄₈Sr₂₂La₂₀Ba₁₀ oxide", "nominal_atomic_percent": {"Ba": 3.88, "Hf": 18.6, "La": 7.75, "O": 61.24, "Sr": 8.53}, "how_its_cells_were_made": "The learned potential PET-MAD-S 1.6 cooled 6 melts of about 102 atoms (starting temperature 4400 to 4500 K) at 96 to 99 K/ps, with its pressure corrected to DFT's, to 45% of their starting temperature, and then to 300 K in a few ps. VASP, in r²SCAN+rVV10 without spin, then relaxed each glass's atoms and volume at 0 K. Springs kept the hot anions from pairing. So fast a quench leaves more disorder than a real glass has, and the composition may really crystallise or unmix.", "cell": "Number 6 of 6. One cell's values scatter about the glass's.", "atoms_in_the_cell": {"Ba": 4, "Hf": 19, "La": 8, "O": 63, "Sr": 9}, "structure": {"method": "A learned potential's quench, last relaxed in r²SCAN+rVV10 by our DFT code.", "cubic_cell_side_angstrom": 11.644, "positions_angstrom": {"Ba": [[6.03, 6.74, 0.41], [0.34, 0.66, 6.78], [9.31, 5.65, 10.4], [7.1, 9.35, 8.4]], "Hf": [[2.95, 1.38, 11.27], [9.89, 2.17, 4.13], [3.13, 10.04, 5.83], [8.35, 1.06, 7.78], [0.83, 10.93, 10.6], [0.6, 4.56, 5.42], [0.67, 8.14, 5.0], [11.15, 11.1, 2.73], [6.52, 2.14, 5.07], [9.08, 6.61, 6.01], [6.93, 5.03, 3.57], [2.73, 6.86, 7.22], [7.69, 9.52, 1.9], [9.69, 3.69, 7.2], [3.95, 4.37, 5.34], [1.31, 6.91, 11.16], [8.86, 3.22, 1.51], [6.72, 2.85, 10.05], [5.64, 10.99, 3.87]], "La": [[5.99, 11.16, 11.13], [4.27, 1.26, 7.93], [3.64, 4.54, 10.17], [11.16, 9.11, 8.09], [3.5, 9.26, 9.61], [10.03, 8.94, 11.45], [6.54, 5.13, 7.75], [5.63, 7.81, 5.09]], "O": [[5.26, 10.06, 5.72], [10.67, 10.77, 9.85], [11.64, 3.98, 7.4], [0.37, 9.32, 3.41], [6.84, 4.91, 10.23], [7.99, 3.22, 8.45], [11.17, 6.87, 0.38], [2.3, 4.07, 4.16], [7.32, 0.33, 4.52], [10.32, 3.83, 2.84], [3.56, 10.55, 3.87], [1.05, 9.85, 6.11], [2.87, 0.33, 6.25], [7.32, 7.39, 6.73], [4.61, 6.0, 6.46], [5.24, 3.39, 8.76], [6.92, 9.28, 3.78], [2.6, 7.45, 0.84], [5.15, 1.32, 3.74], [2.73, 7.92, 5.07], [2.94, 2.33, 1.29], [3.66, 8.69, 7.38], [0.38, 6.25, 4.26], [6.84, 4.29, 5.57], [10.07, 4.85, 5.52], [9.04, 10.88, 7.39], [2.67, 2.45, 9.57], [2.94, 11.01, 11.45], [4.49, 2.67, 5.95], [10.12, 3.38, 11.6], [10.49, 0.26, 4.52], [1.42, 4.91, 11.0], [8.98, 5.52, 7.77], [9.4, 9.96, 2.65], [11.63, 10.4, 0.8], [1.73, 10.94, 8.84], [6.52, 1.27, 6.91], [7.46, 2.36, 0.3], [0.82, 1.24, 11.16], [7.78, 2.92, 3.44], [7.5, 0.88, 9.61], [2.31, 4.94, 6.55], [4.98, 1.75, 10.93], [9.52, 8.1, 9.32], [2.85, 6.73, 9.26], [10.16, 1.91, 8.35], [8.17, 6.48, 4.25], [0.06, 2.65, 4.91], [5.59, 6.54, 3.12], [0.91, 8.72, 10.27], [5.6, 8.86, 10.61], [10.25, 8.18, 5.79], [0.82, 7.29, 7.04], [1.14, 0.49, 2.64], [7.89, 4.98, 1.74], [9.94, 1.35, 2.12], [4.49, 4.72, 0.54], [8.29, 7.82, 1.11], [8.16, 10.51, 0.15], [5.04, 4.11, 3.63], [4.94, 11.0, 8.99], [5.88, 10.66, 1.84], [8.88, 2.23, 5.95]], "Sr": [[10.09, 6.34, 2.59], [2.77, 1.47, 4.03], [0.34, 3.14, 9.68], [3.26, 5.6, 2.36], [8.84, 10.2, 5.06], [2.37, 9.77, 1.95], [5.35, 2.66, 1.66], [9.52, 0.85, 11.11], [0.52, 2.7, 1.59]]}}, "density": {"method": "The volume that VASP's r²SCAN+rVV10 gave after the learned potential's quench.", "known_error": "It was 4% from the measured density (root mean square) in 45 oxide glasses and dense films.", "g_per_cm3": 7.2}, "thermal_conductivity": {"method": "Calculated by the harmonic theory of Allen and Feldman, in r²SCAN+rVV10 without spin, by our plane-wave PAW DFT code. That relaxed the cell's atoms again at its volume, to 0.003 eV/Å, and found its force constants by perturbation theory, at 500 eV and Γ. They were interpolated to 4×4×4 wavevectors, with the long-ranged forces of the Born charges. A mode's diffusivity sums its couplings to the others by the heat flux, and we gave that sum's delta function a Gaussian's standard deviation of 0.89 meV, which is four spacings of the lower half of the modes. The modes have Bose–Einstein statistics, and the structure is frozen at every temperature. Anharmonicity, the long free paths of sound waves, any electrons' heat and a film's interfaces are left out.", "known_error": "It usually reads low, and it failed its check on films. For about 55 bulk oxide glasses at room temperature, it gave a median 0.8 of the measured value, and 0.65 to 1.1 for eight in ten. About a quarter of those were measured as diffusivities, which we multiplied by our own heat capacities. For 19 oxide and nitride films the median was 0.8 too, but that range was 0.5 to 1.6, and it predicted the changes between one laboratory's films no better than assuming none. In–Zn and In–Ga–Zn oxides read 0.45 to 0.75, and no oxide of Hf or Zr could be checked. Other temperatures are nearly unchecked, and the cold values can be much lower still, as Si₃N₄'s was at 100 K.", "cautions": ["Some of these results are doubtful; see the notes after them."], "at_300_k_w_per_m_k": 0.696, "along_x_y_and_z_at_300_k_w_per_m_k": [0.703, 0.7, 0.686], "by_temperature_w_per_m_k": {"100 K": 0.392, "150 K": 0.512, "200 K": 0.598, "250 K": 0.656, "300 K": 0.696, "400 K": 0.745, "500 K": 0.771, "600 K": 0.786}, "notes_on_the_results": {"cautions": ["In this cell, some interpolated modes away from Γ are imaginary, and are left out."]}}, "dielectric_response": {"method": "Perturbation theory in r²SCAN+rVV10 by our DFT code, on a shifted 2×2×2 mesh, with the ions' part from the harmonic modes at Γ. One soft mode can dominate that part in a cell.", "known_error": "These weren't themselves checked against measurements. In 356 oxide cells both constants were a median 2% above those of a method in VASP, whose static constant erred by about 25% against measured oxides. That one was 1.6 to 1.8 times too high for five of nine films with much La or Zr, and only 0.4 to 0.6 of the four highest measured constants, those of Nb₂O₅, SrTa₂O₆, LaLuO₃ and a bismuth borate.", "electronic_dielectric_constant": 3.9, "static_dielectric_constant": 22.7, "mean_born_charges_e": {"Ba": 2.8, "Hf": 4.54, "La": 4.02, "O": -2.42, "Sr": 2.57}}, "run_times": ["r²SCAN+rVV10 relaxation, perturbation theory with a field and Allen–Feldman sums in our DFT code (103 atoms): 1,051 s on 16 vCPUs (AMD EPYC)."]}